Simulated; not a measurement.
{"formula": "Sc3Te", "space_group": "Cmcm", "property": "plasma frequency and Fermi velocity", "method": {"name": "r²SCAN", "program": "The DFT code and BoltzTraP2 26.3.1", "known_error": "In our tests on 28 metals, its plasma frequencies missed the measured ones by 13% in the median and were mostly too high, most of all in the magnets Fe and FeSn, at 1.7 and 2.6 times the measured."}, "notes": ["BoltzTraP2 interpolated the bands from 484 irreducible k-points. The sums over the Fermi surface are at 300 K, without spin–orbit coupling. The plasma frequency is Drude's, unscreened. All electrons are taken to have one mean free path λ, which isn't calculated. Correlations that make electrons heavier are left out.", "These are the figures of the magnetic order that is given, and can change much with that order."], "caution": "The crystal's structure or ground state is in some doubt; see the notes after the results.", "structure": {"cell": {"a": 3.765, "b": 11.273, "c": 8.951}, "sites": [["Sc", "4c", 0, 0.055, 0.25], ["Sc", "8f", 0, 0.3661, 0.0369], ["Te", "4c", 0, 0.7651, 0.25]], "relaxed_in": "r²SCAN", "starting_structure": "a calculated one from the Alexandria database"}, "values": {"plasma_frequency_eV": 2.5, "rms_fermi_velocity_1e5_m_per_s": 2.8, "resistivity_times_mean_free_path_1e-16_ohm_m2": 22.9, "lowest_plasma_frequency_eV": 1.44, "highest_plasma_frequency_eV": 3.16, "resistivity_times_mean_free_path_along_best_axis_1e-16_ohm_m2": 14.8, "resistivity_times_mean_free_path_along_worst_axis_1e-16_ohm_m2": 59.9, "spin_polarisation_of_current_percent": 22}, "ground_state": {"method": "r²SCAN", "program": "dft", "energy_above_hull_meV_per_atom": 20, "magnetic_order": "ferromagnetic", "kind_of_order_is_decided_in_this_method": false}, "notes_on_the_results": {"notes": ["The plasma frequency is 3.16 eV along a, 2.59 along c and 1.44 along b, with a root mean square of 2.50.", "The resistivity times λ is 14.8 × 10⁻¹⁶ Ω m² along a, 21.4 along c and 59.9 along b, with a harmonic mean of 22.9.", "The mean plasma frequency is 1.95 eV for the majority spin and 1.56 eV for the minority spin, which add in squares. In these sums the two spins have 0.41 and 0.32 states per eV and atom, with root-mean-square velocities of 2.92 and 2.64 × 10⁵ m/s. With one relaxation time, the current's spin polarisation is 22%, in favour of the majority spin.", "The remaining notes are on the crystal's structure and ground state.", "The magnetic order is undecided, since the lowest states are too close to rank with confidence. DFT often gives a metal weak moments that the real one lacks, so this one's may not be real."]}, "run_times": {"this_property": ["r²SCAN single point with band energies, 5 runs (8 atoms, 450 k-points, spin-polarised): from 15 s (bands at 201 k-points) to 31 s (bands at 320 k-points) on 16 vCPUs (AMD EPYC), summing to 2.0 min.", "BoltzTraP2, band interpolation and Boltzmann transport, 3 runs (8 atoms, 14 bands): from 4 s (83 irreducible k-points) to 6 s (484 irreducible k-points) on 4 vCPUs (AMD EPYC), summing to 14 s.", "Together these used 33 vCPU-minutes."]}}